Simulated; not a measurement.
{"formula": "Ba4Zr3TiO12", "space_group": "I4mm", "property": "core-level binding energy in X-ray photoemission", "of": {"line": "O 1s"}, "method": {"name": "HSE06 without the valence electrons' spin–orbit coupling, with a core electron taken out of one atom in a supercell of 40 atoms, and the valence electrons relaxed (ΔSCF)", "program": "dft", "known_error": "In our tests without moments, this calculation in HSE06 missed 25 measured lines of B to Ti by 0.45 eV on average, mostly on the low side."}, "notes": ["The hole leaves the supercell charged. The DFT code adds 0.52 eV for its periodic images, with the electrons' permittivity of 4.7 to 4.8 that it gives in r²SCAN.", "Counted from the valence band's top, an energy tells as much of that top as of the atom's charge, and a spectrum that is counted from the Fermi level would lie higher.", "The sites of O are numbered as the structure lists them, and a value without a site is the mean over its atoms.", "The energies are the calculation's own, with no measured line to set their scale. In the supercell, the DFT code's search for a lower state of the electrons was off. Satellites, vibrations and surfaces are left out.", "The remaining notes are on the crystal's structure and ground state.", "In a wide-gap oxide of Ti, V, Nb, Ta, Mo or W, the gap in r²SCAN is typically 0 to 15% below the measured edge of absorption, by our tests."], "structure": {"cell": {"a": 8.302, "c": 8.323}, "sites": [["Ba", "8c", 0.2495, 0.2495, 0], ["Zr", "2a", 0, 0, 0.2465], ["Zr", "4b", 0, 0.5, 0.2521], ["Ti", "2a", 0, 0, 0.7446], ["O", "2a", 0, 0, -0.0012], ["O", "2a", 0, 0, 0.5141], ["O", "4b", 0, 0.5, 0.0032], ["O", "8d", 0.2421, 0, 0.7533], ["O", "8d", 0.25, 0, 0.2558]], "relaxed_in": "r²SCAN", "starting_structure": "an ordered model of a disordered alloy, made by putting other elements into a structure from the Materials Project or the Crystallography Open Database and relaxing it with the learned potential PET-OMat"}, "values": {"binding_energy_from_the_valence_band_top_eV": 526.21, "binding_energy_from_the_valence_band_top_by_site_eV": {"O1": 526.04, "O2": 526.17, "O3": 526.35, "O4": 526.05, "O5": 526.36}, "counted_from": "the valence band's top"}, "ground_state": {"method": "r²SCAN", "program": "dft", "energy_above_hull_meV_per_atom": 10, "magnetic_order": "none"}, "notes_on_the_results": {"notes": ["The same calculation in plain r²SCAN gives a mean of 527.59 eV. Part of that difference is the core's own, and alike in all of the element's crystals."]}, "run_times": {"this_property": ["HSE06 single point (20 atoms, 16 k-points): 22 s on 16 vCPUs (AMD EPYC).", "r²SCAN DFPT permittivity and Born charges with their ground state (20 atoms, 32 k-points, further k-points of its own for the field's response): 21 s on 16 vCPUs (AMD EPYC).", "pydefect, image-charge correction: 3 s on 4 vCPUs (AMD EPYC).", "HSE06 ΔSCF core-level binding energy from a ground state and a spin-polarised core-hole run, 5 runs (40 atoms, 8 k-points): 4.5 to 9.0 min each on 16 vCPUs (AMD EPYC), summing to 35 min.", "r²SCAN single point (20 atoms, 16 k-points): 10 s on 4 vCPUs (AMD EPYC).", "r²SCAN ΔSCF core-level binding energy from a ground state and a spin-polarised core-hole run, 5 runs (40 atoms, 8 k-points): 20 to 30 s each on 16 vCPUs (AMD EPYC), summing to 2.1 min.", "Together these used 10 vCPU-hours."]}}